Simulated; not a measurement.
{"formula": "KBiW2O8", "space_group": "C2/c", "property": "electric field gradients and quadrupole couplings", "method": {"name": "r²SCAN", "program": "dft", "known_error": "In our tests on 74 crystals, 83 quadrupole couplings of various elements lay typically 10% from the measured ones, and within 25% four times in five, though small ones can be far off."}, "notes": ["The gradients are for atoms at rest. Vzz is the tensor's principal value of largest size. A coupling is the size of eQVzz/h, for the isotope's tabulated quadrupole moment Q (Stone, IAEA, INDC(NDS)-0833, 2021, and for Bi arXiv:2503.19488). A site's number counts its element's sites in the structure's order. The gradients are calculated with harder PAW data than usual, which can change the gradients at elements other than Bi by about a tenth.", "Spin–orbit coupling is left out, which can move the gradients at and beside Bi and W. In our tests it moved some heavy elements' by next to nothing, and Bi's in Bi₂Se₃ by over half.", "The remaining notes are on the crystal's structure and ground state.", "With spin–orbit coupling a gap in r²SCAN is usually too narrow, so it needn't be nearer the real one than the gap without."], "caution": "Some of these results are doubtful; see the notes after them.", "values": {"sites": {"K": {"Vzz_1e21_V_per_m2": -0.41, "asymmetry": 0.46, "isotope": "39K", "quadrupole_coupling_size_MHz": 0.597, "highest_NQR_line_MHz": 0.309}, "Bi": {"Vzz_1e21_V_per_m2": 14.4, "asymmetry": 0.11, "Vzz_axis": "at 47° to its shortest bond (to O)", "isotope": "209Bi", "quadrupole_coupling_size_MHz": 147, "highest_NQR_line_MHz": 24.4}, "W": {"Vzz_1e21_V_per_m2": 29.6, "asymmetry": 0.77}, "O1": {"Vzz_1e21_V_per_m2": -3.46, "asymmetry": 0.37, "isotope": "17O", "quadrupole_coupling_size_MHz": 2.14, "highest_NQR_line_MHz": 0.626}, "O2": {"Vzz_1e21_V_per_m2": 3.01, "asymmetry": 0.74, "isotope": "17O", "quadrupole_coupling_size_MHz": 1.86, "highest_NQR_line_MHz": 0.515}, "O3": {"Vzz_1e21_V_per_m2": 2.51, "asymmetry": 0.26, "isotope": "17O", "quadrupole_coupling_size_MHz": 1.55, "highest_NQR_line_MHz": 0.46}, "O4": {"Vzz_1e21_V_per_m2": 4.06, "asymmetry": 0.87, "isotope": "17O", "quadrupole_coupling_size_MHz": 2.51, "highest_NQR_line_MHz": 0.679}}}, "structure": {"cell": {"a": 10.845, "b": 10.626, "c": 7.624, "beta": 131.11}, "sites": [["K", "4e", 0, 0.2053, 0.25], ["Bi", "4e", 0, 0.777, 0.25], ["W", "8f", 0.1945, 0.5007, 0.7342], ["O", "8f", 0.0214, 0.3941, 0.9741], ["O", "8f", 0.1301, 0.0817, 0.6863], ["O", "8f", 0.1903, 0.4308, 0.4432], ["O", "8f", 0.2244, 0.1547, 0.1341]], "relaxed_in": "r²SCAN", "starting_structure": "a calculated one from the Materials Project"}, "ground_state": {"method": "r²SCAN", "program": "dft", "energy_above_hull_meV_per_atom": 0, "magnetic_order": "none"}, "notes_on_the_results": {"notes": ["By Löwdin's projections, Bi's p orbital along the axis of Vzz holds 0.46 electrons, and the two across it 0.50 each on average. These counts move charge from anions to cations, so they compare only between sites with like neighbours, and to about 0.03 electron. In our tests an imbalance of under 0.2 electron followed the gradient poorly.", "Where the asymmetry is near 1, Vzz's sign and axis say little.", "The remaining notes are on the crystal's structure and ground state.", "Without spin–orbit coupling, a wide gap in r²SCAN of an oxide of Bi is typically within about 10% of the measured edge of absorption."]}, "run_times": {"this_property": ["r²SCAN single point with electric field gradients (24 atoms, 5×5×5 k-mesh, 800 eV cutoff): 38 s on 16 vCPUs (AMD EPYC).", "r²SCAN single point (24 atoms, 5×5×5 k-mesh): 13 s on 16 vCPUs (AMD EPYC).", "Together these used 14 vCPU-minutes."]}}